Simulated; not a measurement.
{"formula": "VO(PO4)", "space_group": "P4/n", "property": "shifts of the vibrations at Γ with pressure", "method": {"name": "harmonic modes at Γ, from force constants by displacements in r²SCAN+rVV10, in cells with 2% less and more volume, with the shape and atoms relaxed", "program": "The DFT code, with our own scripts for the modes and their slopes", "known_error": "In our tests on 14 insulators without moments, half of 62 measured slopes, all under 10 cm⁻¹ per GPa, were met within 0.4, and nine in ten within 1.1."}, "notes": ["A Grüneisen parameter is −d ln ν/d ln V, and a slope is that times the frequency over the bulk modulus, both at zero pressure and 0 K.", "In our tests, two codes' Grüneisen parameters differed by up to 0.15 for lines above 170 cm⁻¹, and mostly by up to 0.4 for those from 90 to 150, and none under 90 was compared. For a line near 90 cm⁻¹ that pressure softens fast, they were −5.9 and −4.4.", "Polar modes are taken at their transverse frequencies.", "The remaining notes are on the crystal's structure and ground state.", "The gap in r²SCAN+rVV10 is typically 20 to 30% too narrow, by our tests."], "values": {"highest_mode_slope_cm-1_per_GPa": -2.0, "highest_mode_gruneisen_parameter": -0.06, "least_gruneisen_parameter_of_modes_from_50_cm-1": -0.41, "modes": [{"frequency_cm-1": 80, "symmetry": "Ag", "allowed_in": "Raman", "gruneisen_parameter": 16.4, "slope_cm-1_per_GPa": 35.5, "kinetic_energy_and_motion": "O 100%"}, {"frequency_cm-1": 112, "symmetry": "Eg", "allowed_in": "Raman", "gruneisen_parameter": 1.6, "slope_cm-1_per_GPa": 5.0, "kinetic_energy_and_motion": "O 49%, V 44%"}, {"frequency_cm-1": 133, "symmetry": "Bg", "allowed_in": "Raman", "gruneisen_parameter": 1.5, "slope_cm-1_per_GPa": 5.4, "kinetic_energy_and_motion": "O 61%, P 39%"}, {"frequency_cm-1": 197, "symmetry": "Ag", "allowed_in": "Raman", "gruneisen_parameter": 0.23, "slope_cm-1_per_GPa": 1.2, "kinetic_energy_and_motion": "V 72%, O 28%"}, {"frequency_cm-1": 199, "symmetry": "Eu", "allowed_in": "infrared", "gruneisen_parameter": 1.41, "slope_cm-1_per_GPa": 7.6, "kinetic_energy_and_motion": "O 89%"}, {"frequency_cm-1": 222, "symmetry": "Eg", "allowed_in": "Raman", "gruneisen_parameter": 1.3, "slope_cm-1_per_GPa": 7.8, "kinetic_energy_and_motion": "O 72%, P 25%"}, {"frequency_cm-1": 283, "symmetry": "Au", "allowed_in": "infrared", "gruneisen_parameter": 0.04, "slope_cm-1_per_GPa": 0.3, "kinetic_energy_and_motion": "V 44%, O 35%, P 22%"}, {"frequency_cm-1": 313, "symmetry": "Eg", "allowed_in": "Raman", "gruneisen_parameter": 0.23, "slope_cm-1_per_GPa": 2.0, "kinetic_energy_and_motion": "O 78%, V 18%"}, {"frequency_cm-1": 334, "symmetry": "Bu", "allowed_in": "neither Raman nor infrared", "gruneisen_parameter": -0.41, "slope_cm-1_per_GPa": -3.7, "kinetic_energy_and_motion": "O 100%"}, {"frequency_cm-1": 343, "symmetry": "Eu", "allowed_in": "infrared", "gruneisen_parameter": 0.0, "slope_cm-1_per_GPa": 0.0, "kinetic_energy_and_motion": "O 58%, V 37%"}, {"frequency_cm-1": 355, "symmetry": "Au", "allowed_in": "infrared", "gruneisen_parameter": 0.69, "slope_cm-1_per_GPa": 6.6, "kinetic_energy_and_motion": "O 99%"}, {"frequency_cm-1": 395, "symmetry": "Eu", "allowed_in": "infrared", "gruneisen_parameter": 0.34, "slope_cm-1_per_GPa": 3.7, "kinetic_energy_and_motion": "O 97%"}, {"frequency_cm-1": 432, "symmetry": "Eg", "allowed_in": "Raman", "gruneisen_parameter": 0.27, "slope_cm-1_per_GPa": 3.2, "kinetic_energy_and_motion": "O 92%"}, {"frequency_cm-1": 473, "symmetry": "Bg", "allowed_in": "Raman", "gruneisen_parameter": -0.01, "slope_cm-1_per_GPa": -0.1, "kinetic_energy_and_motion": "O 99%"}, {"frequency_cm-1": 505, "symmetry": "Bu", "allowed_in": "neither Raman nor infrared", "gruneisen_parameter": 0.48, "slope_cm-1_per_GPa": 6.5, "kinetic_energy_and_motion": "O 100%"}, {"frequency_cm-1": 547, "symmetry": "Ag", "allowed_in": "Raman", "gruneisen_parameter": 0.3, "slope_cm-1_per_GPa": 4.5, "kinetic_energy_and_motion": "O 95%"}, {"frequency_cm-1": 571, "symmetry": "Eu", "allowed_in": "infrared", "gruneisen_parameter": 0.32, "slope_cm-1_per_GPa": 4.9, "kinetic_energy_and_motion": "O 51%, P 28%, V 22%"}, {"frequency_cm-1": 588, "symmetry": "Eg", "allowed_in": "Raman", "gruneisen_parameter": 0.24, "slope_cm-1_per_GPa": 3.8, "kinetic_energy_and_motion": "O 54%, V 25%, P 21%"}, {"frequency_cm-1": 621, "symmetry": "Bg", "allowed_in": "Raman", "gruneisen_parameter": -0.01, "slope_cm-1_per_GPa": -0.2, "kinetic_energy_and_motion": "O 78%, P 22%"}, {"frequency_cm-1": 658, "symmetry": "Au", "allowed_in": "infrared", "gruneisen_parameter": -0.02, "slope_cm-1_per_GPa": -0.4, "kinetic_energy_and_motion": "O 70%, P 29%"}, {"frequency_cm-1": 927, "symmetry": "Bg", "allowed_in": "Raman", "gruneisen_parameter": 0.24, "slope_cm-1_per_GPa": 6.0, "kinetic_energy_and_motion": "O 62%, P 38%; stretches P–O"}, {"frequency_cm-1": 972, "symmetry": "Eu", "allowed_in": "infrared", "gruneisen_parameter": 0.15, "slope_cm-1_per_GPa": 3.9, "kinetic_energy_and_motion": "O 57%, P 42%; stretches P–O"}, {"frequency_cm-1": 975, "symmetry": "Eg", "allowed_in": "Raman", "gruneisen_parameter": 0.18, "slope_cm-1_per_GPa": 4.7, "kinetic_energy_and_motion": "O 55%, P 43%; stretches P–O"}, {"frequency_cm-1": 997, "symmetry": "Bu", "allowed_in": "neither Raman nor infrared", "gruneisen_parameter": 0.09, "slope_cm-1_per_GPa": 2.4, "kinetic_energy_and_motion": "O 100%; stretches P–O"}, {"frequency_cm-1": 1023, "symmetry": "Au", "allowed_in": "infrared", "gruneisen_parameter": -0.37, "slope_cm-1_per_GPa": -10.2, "kinetic_energy_and_motion": "O 77%, V 23%; stretches V–O"}, {"frequency_cm-1": 1024, "symmetry": "Ag", "allowed_in": "Raman", "gruneisen_parameter": -0.31, "slope_cm-1_per_GPa": -8.6, "kinetic_energy_and_motion": "O 79%, V 21%; stretches V–O"}, {"frequency_cm-1": 1033, "symmetry": "Ag", "allowed_in": "Raman", "gruneisen_parameter": -0.07, "slope_cm-1_per_GPa": -1.8, "kinetic_energy_and_motion": "O 98%; stretches P–O"}, {"frequency_cm-1": 1128, "symmetry": "Au", "allowed_in": "infrared", "gruneisen_parameter": -0.06, "slope_cm-1_per_GPa": -2.0, "kinetic_energy_and_motion": "O 70%, P 30%; stretches P–O"}], "bulk_modulus_GPa": 37, "percent_change_of_axes_for_1_percent_of_volume": {"a": 0.12, "c": 0.76}}, "structure": {"origin_choice": 2, "cell": {"a": 6.16, "c": 4.156}, "sites": [["V", "2c", 0.25, 0.25, 0.1235], ["P", "2a", 0.25, 0.75, 0], ["O", "2c", 0.25, 0.25, 0.7458], ["O", "8g", 0.0486, 0.7272, 0.7845]], "relaxed_in": "r²SCAN+rVV10", "starting_structure": "a calculated one from the Materials Project"}, "ground_state": {"method": "r²SCAN+rVV10", "program": "dft", "energy_above_hull_meV_per_atom": 21, "magnetic_order": "none"}, "notes_on_the_results": {"notes": ["A separate calculation of its harmonic spectrum, by frozen waves, found no imaginary mode at its own wavevectors.", "The remaining notes are on the crystal's structure and ground state.", "The crystal lies 21 meV per atom above another structure of this formula, one from the Materials Project in space group P4/n too but with its atoms arranged differently."]}, "run_times": {"this_property": ["r²SCAN+rVV10 relaxation in a fixed cell, 5 runs (14 atoms, 216 k-points): from 7 s (1 step) to 21 s (12 steps) on 16 vCPUs (AMD EPYC), summing to 61 s.", "r²SCAN+rVV10 finite-difference Γ-point phonons with their ground state, 3 runs (14 atoms, 90 k-points): 35 to 36 s each on 16 vCPUs (AMD EPYC), summing to 1.8 min.", "Together these used 45 vCPU-minutes."]}}